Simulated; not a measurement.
{"formula": "Mn2CoGa", "space_group": "Imm2", "property": "surface energy and work function", "of": {"face": "(1 0 1)", "terminations": ["half a plane of Mn, with Mn at 0.72 Å and Ga at 1.42 Å beneath it as cut", "half a plane of Mn, with Co at 0.74 Å beneath it as cut"]}, "method": {"name": "r²SCAN on a slab", "program": "dft", "known_error": "In our r²SCAN tests on four faces of Fe and Ni, work functions were 0.25 to 1.0 eV too low, and Fe's mean surface energy matched measurement; other magnets' are untested."}, "notes": ["The slab was started in the crystal's magnetic order, and no other was tried at the face.", "The surface stress is rough: in our test on one face of a metal, it went from 0.8 to 1.9 N/m with the mesh and the thickness.", "The moments are sizes, for each element's outermost atoms, however deep those lie. Each is within a sphere whose radius is about 0.4 of its atom's shortest bond, so a change in that bond at the face changes the value by that alone.", "The cut leaves half of one plane on each side, and a face that ends in a whole plane can have very different values.", "The cut breaks 22.3 Mn–Co (2.53 to 2.92 Å), 16.7 Mn–Ga (2.59 to 2.62 Å), 11.1 Mn–Mn (2.58 to 2.87 Å) and 5.6 Co–Ga (2.51 Å) bonds per nm², for the two new faces together.", "The slab's two sides differ, so its energy and stress are their means, and any pair of numbers is in the order of the terminations.", "The slab is bare and stoichiometric. A learned potential (PET-OMat) chose its cut and starting positions, from which r²SCAN relaxed it, with its middle held. A reconstruction may have been missed, and no other thickness was tried.", "The remaining notes are on the crystal's structure and ground state.", "r²SCAN puts the magnetic metals Cr, Fe and Co too low in energy beside many of their compounds, so one that has been made can seem unstable, most of all where that element is among its competing phases.", "r²SCAN can give a metal moments that are too large, or that the real one lacks, and can choose the wrong order.", "r²SCAN's large moments on Mn made several metals' volumes over 5% too large in our tests."], "caution": "The crystal's structure or ground state is in some doubt; see the notes after the results.", "structure": {"cell": {"a": 3.131, "b": 4.134, "c": 8.096}, "sites": [["Mn", "2a", 0, 0, 0], ["Mn", "2b", 0, 0.5, 0.2465], ["Co", "2a", 0, 0, 0.5008], ["Ga", "2b", 0, 0.5, 0.759]], "relaxed_in": "r²SCAN", "starting_structure": "a calculated one from the Materials Project", "slab": {"atoms": 64, "thickness_A": 11.7, "surface_cell": {"a": 8.27, "b": 8.68, "gamma": 90.0}}}, "values": {"mean_surface_energy_J_per_m2": 1.97, "work_function_eV": [3.93, 3.71], "mean_tensile_surface_stress_averaged_over_directions_N_per_m": 1.7, "outer_atoms_move_out_from_slab_middle_A": [{"Mn": -0.21}, {"Mn": -0.14}], "moment_within_spheres_of_topmost_atoms_μB": [{"Mn": 3.8, "Co": 1.56}, {"Mn": 3.98, "Co": 1.75}], "their_moment_within_spheres_in_the_crystal_μB": [{"Mn": 3.5, "Co": 1.7}, {"Mn": 3.5, "Co": 1.7}]}, "ground_state": {"method": "r²SCAN", "program": "dft", "energy_above_hull_meV_per_atom": 40, "magnetic_order": "antiferromagnetic"}, "notes_on_the_results": {"notes": ["Another cut of this face gives 1.93 J/m², as the mean of its two sides.", "The remaining notes are on the crystal's structure and ground state.", "The crystal's relaxation began in space group F-43m with 4 atoms in the primitive cell, and didn't keep that symmetry.", "The crystal lies 40 meV per atom above another structure of this formula, one from our own calculations in space group Cmcm.", "Against the structure on which the magnetic orders were first compared, the lowest one's relaxation strains the crystal by up to 35.4% and shifts atoms by up to 0.05 Å."]}, "run_times": {"this_property": ["The learned potential PET-OMat, first guess at the structure, which DFT may not use (8 atoms): 8 s on 4 vCPUs (Intel Xeon).", "The learned potential PET-OMat, screening and relaxations of candidate slabs, 3 runs (at most 96 atoms): from 33 s (1 face) to 94 s (13 faces) on 16 vCPUs (AMD EPYC), summing to 3.0 min.", "r²SCAN relaxation in a fixed cell, 5 runs (spin-polarised, cell with vacuum): from 2.6 min (16 atoms, 108 k-points, 4 steps) to 3.2 h (64 atoms, 25 k-points, 5 steps) on 16 vCPUs (AMD EPYC), summing to 3.9 h.", "r²SCAN single point, 8 runs (spin-polarised): from 57 s (8 atoms, 1,944 k-points) to 10 min (32 atoms, 98 k-points, cell with vacuum) on 16 vCPUs, summing to 36 min.", "r²SCAN single point (64 atoms, 49 k-points, spin-polarised, cell with vacuum): 36 min on 32 vCPUs (AMD EPYC).", "Together these used 92 vCPU-hours.", "These runs were for 5 cuts of its faces together."]}}